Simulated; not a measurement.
{"step": "AlH(CH3)Cl* → AlH(CH3)* + Cl*", "face": "θ-CuAl₂(101)", "about": "Part of a network of reactions for the thermal atomic layer deposition of CuAl2 on itself. The slab was cut from the crystal at rev-vdW-DF2's lattice (a = 6.044, c = 4.870 Å), and is 6.3 Å thick, with its lowest 42% of atoms held and Al and Cu outermost. In rev-vdW-DF2 its surface energy is 20% above that of the lowest face that was tried, (001), at chemical potentials midway between those of the film's equilibria with its two neighbouring solids. In rev-vdW-DF2's tests of this slab with Cl, CO and an adatom, a finer k-mesh than the energies' moved an energy of adsorption by up to 0.03 eV (2.5%), a wider cell (where the site was the same) by 0.01 eV (1.1%), and more held layers by 0.11 eV (10.4%), where the percentages are of those energies' mean size. By rev-vdW-DF2's static energies this ending would take up more Al even at the film's Al-poor limit, so a lone fragment here binds to a face that would probably be partly covered. The film is taken to be this form of the crystal, though it may grow in another, or be amorphous.", "method": "Plane-wave PAW DFT in our DFT code. rev-vdW-DF2 made the structures and vibrations, from starts that learned potentials proposed, and r²SCAN+rVV10, optB88-vdW and RPBE are single points on those structures. optB88-vdW is close kin to rev-vdW-DF2, so their agreement shows little, and RPBE has no dispersion, so it binds large fragments too weakly. A star marks what is adsorbed. Each fragment is alone in its cell on a clean face, where a film that grows is crowded and rough. Energies are electronic, with no zero-point energy unless they say so. The slab is Al48Cu24, with its lowest 30 atoms held, in a cell of 1.41 nm² by 25 Å, with a dipole correction. Its k-mesh is 2×2 shifted for structures and 3×3 shifted for energies, which are extrapolated from a Gaussian smearing of 0.2 eV. Each energy had a search for lower electronic states. rev-vdW-DF2's also tested for a magnet, and the other methods have spin only where it found one. Wavenumbers are with the slab held still, so by the reduced mass the stretch of a bond to one of its atoms is too low, by up to about half where that atom is much the lighter. Reactants and products are each at their lowest found, and apart, from runs that aren't among those timed here. Free molecules and solids were relaxed in rev-vdW-DF2 too, in cells and meshes of their own, and each method has one cutoff for them and the slab. Atoms count as bonded within 1.22 times the sum of their covalent radii plus 0.1 Å, and hollows of different stacking aren't told apart.", "search": "The learned potential PET-MAD began 18 scans and 40 guesses with the bonds half made, and refined the lowest, which it also tried at 24 other places. Another learned potential climbed from 32 copies of the lowest tops. DFT tried 3 of the lowest paths, and a lower one may exist. Moves between sites and conformers are taken to be faster than the step. One calculator jumped between all these structures, which is the likely cause of any warning on its trajectory's energy.", "known_errors": ["Against 15 barriers of small molecules on Ru, Rh, Ir and NiAl, derived from measurements (three are those of functionals that match molecular beams, one of them RPBE), the mean absolute error was 0.41 eV (46% of the mean size) in rev-vdW-DF2, 0.50 (55%) in r²SCAN+rVV10, 0.35 (39%) in optB88-vdW and 0.16 (18%) in RPBE. On average rev-vdW-DF2 put the 7 from the gas 0.56 eV (77%) too low, the 5 splittings on the surface 0.29 eV (31%) too low and the 3 recombinations 0.28 eV (22%) too high. In rev-vdW-DF2, 29 differences between them of over 0.2 eV (0.87 on average) were 58% off, and 86% had the right sign. So rev-vdW-DF2 missed our pass mark (0.2 eV and 25%, with differences under 50% off and 85% right in sign). RPBE met it. Trends between faces are barely tested. No measured case had a halogen, a precursor or a large ligand, or was on Mo or a silicide.", "In all 26 whole reactions that were checked against tabulated enthalpies (of metal halides, carbonyls and RuO₄), all four methods put the way from the gaseous precursor to the film too far uphill, by a mean 1.6 to 1.9 eV a molecule (47% to 57% of the mean size). Their spread doesn't show this error, and how it's shared among the steps is unknown.", "A random 162 steps were searched again on PET-MAD alone, about three times as hard and from another seed. In rev-vdW-DF2 its top was over 0.1 eV lower (about 14% of a typical barrier) in 24, and that much higher in 11. Only 10 of the lower ones were converged saddles that lead to the products, and those were at most 0.5 eV lower.", "As a test of the program alone, VASP made r²SCAN+rVV10 single points on the same structures for 1099 steps of smaller fragments without spin. Its barriers differed from our DFT code's by a mean 0.004 eV (0.6% of their mean size), and by at most 0.03."], "outcome": "The top is a saddle that was converged on DFT's forces, with a negative curvature along its mode. DFT relaxations from its two sides gave the structures before and after it. Those could stop at 0.05 eV/Å, so either may be a shelf and no true minimum.", "top_above_the_reactants_eV": {"rev-vdW-DF2": 0.15, "r²SCAN+rVV10": 0.04, "optB88-vdW": 0.14, "RPBE": 0.11, "range": "0.11 eV, 100% of their mean size (0.11 eV without RPBE)"}, "top_above_the_free_molecule_eV": {"rev-vdW-DF2": -1.31, "r²SCAN+rVV10": -1.61, "optB88-vdW": -1.32, "RPBE": -0.68, "range": "0.93 eV, 76% of their mean size (0.30 eV without RPBE)", "signs": "agree"}, "reaction_energy_eV": {"rev-vdW-DF2": 0.04, "r²SCAN+rVV10": -0.08, "optB88-vdW": 0.08, "RPBE": -0.01, "range": "0.16 eV, of values near zero (0.16 eV without RPBE)", "signs": "differ"}, "rates": {"about": "By transition-state theory, at kT/h over the highest in free energy of the top and the two sides, with no tunnelling, diffusion or count of equivalent paths. Where two fragments meet, a constant is per site, and is to be multiplied by both coverages. The adsorbate's atoms vibrate harmonically on a rigid slab, with imaginary modes and those under 50 cm⁻¹ raised to that, which understates the entropy of what is loosely bound.", "°C": [200, 300, 400], "forward": {"rev-vdW-DF2_zero_point_change_to_the_top_eV": -0.02, "rev-vdW-DF2_prefactor_over_the_top_at_300_°C_per_s": "6.3e+12", "log10_rate_constant_per_s": {"rev-vdW-DF2": [11.4, 11.7, 11.9], "r²SCAN+rVV10": [12.6, 12.7, 12.7], "optB88-vdW": [11.6, 11.8, 12.0], "RPBE": [11.9, 12.1, 12.2], "range": [1.2, 1.0, 0.8], "range_without_RPBE": [1.2, 1.0, 0.8]}}, "backward": {"rev-vdW-DF2_zero_point_change_to_the_top_eV": 0.01, "rev-vdW-DF2_prefactor_over_the_top_at_300_°C_per_s": "2.4e+12", "log10_rate_constant_per_s": {"rev-vdW-DF2": [11.1, 11.4, 11.5], "r²SCAN+rVV10": [11.1, 11.3, 11.5], "optB88-vdW": [11.6, 11.7, 11.8], "RPBE": [11.0, 11.2, 11.4], "range": [0.6, 0.5, 0.4], "range_without_RPBE": [0.5, 0.4, 0.3]}}, "from_the_gas": {"about": "Of an ideal gas that is trapped at every collision, and then either leaves or takes this step, on 15 sites a nm².", "collisions_per_site_and_s_at_10_Pa": [9100.0, 8300.0, 7600.0], "log10_chance_per_collision": {"rev-vdW-DF2": [0.0, 0.0, 0.0], "r²SCAN+rVV10": [0.0, 0.0, 0.0], "optB88-vdW": [0.0, 0.0, 0.0], "RPBE": [0.0, 0.0, -0.2], "range": [0.0, 0.0, 0.2], "range_without_RPBE": [0.0, 0.0, 0.0]}}}, "in_rev-vdW-DF2": {"apart": {"AlH(CH3)Cl*": "Al to 1 Al and 1 Cu; Cl to 1 Al; H to 1 Al", "AlH(CH3)*": "Al to 2 Al and 1 Cu; H to 1 Al", "Cl*": "Cl to 1 Al and 1 Cu"}, "along_the_path": {"before": {"eV_against_the_top_on_the_structures_mesh": -0.12, "parting_Al1–Cl6_Å": 2.39, "bonded": "Al to 2 Al and 1 Cu; Cl to 1 Al; H to 1 Al"}, "top": {"eV_against_the_top_on_the_structures_mesh": 0.0, "parting_Al1–Cl6_Å": 3.16, "bonded": "Al to 2 Al and 1 Cu; Cl to 1 Al; H to 1 Al"}, "after": {"eV_against_the_top_on_the_structures_mesh": -0.08, "parting_Al1–Cl6_Å": 3.99, "bonded": "Al to 2 Al and 1 Cu; Cl to 1 Al and 1 Cu; H to 1 Al"}}, "at_the_top": {"bonds_to_the_slab_Å": {"Al1–Cu(s)": [2.35], "Al1–Al(s)": [2.84, 2.9], "Cl6–Al(s)": [2.19], "H7–Al(s)": [1.83]}, "own_bonds_Å": {"Al1–C2": 1.95, "C2–H3": 1.1, "C2–H4": 1.1, "C2–H5": 1.1, "Al1–H7": 1.72}, "bader_charge_e": -0.46, "bader_charges_e": {"Al1": 1.87, "C2": -0.72, "H3": 0.01, "H4": 0.02, "H5": 0.01, "Cl6": -0.82, "H7": -0.83}, "work_function_eV": {"clean": 4.6, "with_it": 4.58}, "d_band_centre_of_the_bonded_atoms_when_clean_eV": -3.3, "largest_move_of_a_slab_atom_Å": 0.26, "wavenumbers_cm-1": "69i 52 62 76 82 114 166 228 279 444 634 640 650 1063 1168 1377 1394 1397 2940 3019 3029", "structure_Å": "Al1 0.00 0.00 1.74; C2 -0.34 -0.19 3.66; H3 -1.01 -1.04 3.85; H4 0.59 -0.34 4.21; H5 -0.83 0.72 4.05; Cl6 1.90 -2.51 2.00; H7 1.31 1.04 1.37; Al(s) 1.55 0.94 -0.44; Cu(s) -0.53 -0.72 -0.43; Al(s) -1.84 1.39 -0.01; Al(s) 1.23 -2.32 -0.08"}}, "notes": ["No barrier was sought between the gas and its adsorbed state."], "run_times": ["a search for a fragment's poses with the learned potential PET-MAD (79 atoms): 561 s on 16 vCPUs (AMD EPYC).", "a search for a step's saddles with the learned potential PET-MAD (79 atoms): 711 s on 16 vCPUs (Intel Xeon).", "rev-vdW-DF2 search for a saddle and its ends in our DFT code, with the learned potential PET-MAD choosing the steps (79 atoms): 1,315 s on 16 vCPUs (Intel Xeon).", "rev-vdW-DF2 relaxation of a slab in our DFT code (72 atoms): 53 s on 16 vCPUs (Intel Xeon).", "rev-vdW-DF2 single point on a slab in our DFT code, with a search for lower electronic states, 3 runs (72 to 79 atoms): 18 to 295 s each on 16 vCPUs (AMD EPYC, Intel Xeon).", "r²SCAN+rVV10 single point on a slab in our DFT code, with a search for lower electronic states, 2 runs (72 to 79 atoms): 322 to 340 s each on 16 vCPUs (Intel Xeon).", "optB88-vdW single point on a slab in our DFT code, with a search for lower electronic states, 2 runs (72 to 79 atoms): 32 to 82 s each on 16 vCPUs (Intel Xeon).", "RPBE single point on a slab in our DFT code, with a search for lower electronic states, 2 runs (72 to 79 atoms): 27 to 62 s each on 16 vCPUs (AMD EPYC, Intel Xeon).", "searches for saddles and their ends with a learned potential, and not DFT (79 atoms): 8 s on one shared H100.", "rev-vdW-DF2 force constants of an adsorbate by finite differences in our DFT code, 2 runs (79 atoms): 277 to 1,237 s each on 16 vCPUs (Intel Xeon)."]}